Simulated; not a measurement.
{"formula": "BaGaF5", "space_group": "P2_12_12_1", "property": "point defect", "of": {"defect": "Zn on Ga's site"}, "method": {"name": "HSE06 supercell at one k-point, with the atoms held where r²SCAN left them after a search in PBEsol, and corrected for its size", "program": "VASP 6.6.1, with our DFT code for the band gap and the permittivities, and pydefect 0.10.1 for the correction", "known_error": "Only two deep acceptors' levels were checked, which were 0.06 and 0.13 eV deeper than measured; it binds localised holes less deeply than our study in r²SCAN, by up to 2 eV in the widest gaps."}, "notes": ["Charges from +1 to −1 were calculated, in a supercell of 112 atoms whose images lie 11.4 Å apart. There, at one mean-value k-point, away from Γ, VASP relaxed nine defect structures with PBEsol, and then, with r²SCAN, the best at each charge that the defect held. A relaxation stops, often at its first step in the second functional, once it is predicted to gain under 4 meV more in the first or 8 meV in the second, and that gain is counted. One that runs out of steps may have up to 50 meV left. The size correction (after Kumagai and Oba) uses a static permittivity of 8.8 to 9.1 by axis.", "No charge more negative than −1 was calculated, so any level at which this Zn takes electrons into its own s shell is missing. Only the nearest neighbours are listed, so longer bonds may be left out.", "The remaining notes are on the crystal's structure and ground state.", "The gap of a halide in r²SCAN is typically 25 to 35% too narrow, by our tests."], "caution": "Some of these results are doubtful; see the notes after them.", "values": {"host_band_gap_eV": 8.54, "stable_charges": [0, -1], "further_charges_may_be_stable": true, "transition_levels": [{"charges": "0/-1", "above_valence_band_eV": 1.86, "below_conduction_band_eV": 6.68}]}, "structure": {"cell": {"a": 4.93, "b": 5.679, "c": 13.933}, "sites": [["Ba", "4a", 0.2243, 0.1561, 0.1586], ["Ga", "4a", 0.1802, 0.1428, 0.4152], ["F", "4a", 0.0158, 0.8619, 0.002], ["F", "4a", 0.0356, 0.8945, 0.4846], ["F", "4a", 0.1189, 0.648, 0.1701], ["F", "4a", 0.1612, 0.0731, 0.8295], ["F", "4a", 0.1905, 0.6018, 0.8447]], "relaxed_in": "r²SCAN", "starting_structure": "a measured one from the Crystallography Open Database"}, "ground_state": {"method": "r²SCAN", "program": "our DFT code", "energy_above_hull_meV_per_atom": 0, "magnetic_order": "none"}, "notes_on_the_results": {"notes": ["VASP then ran HSE06 on two of the defect's structures and on the perfect cell, with the atoms held. Those are the states that were stable in r²SCAN or might become so, and the hybrid hasn't tested any other charge. The valence-band top is the perfect cell's highest level, moved by r²SCAN's step from its k-point to the true top, and the gap of 8.5 eV is HSE06's by our DFT code.", "As the Fermi level rises through the gap, the defect's charge goes from 0 to −1. (0/−1) lies 1.86 eV above the valence-band top and 6.68 eV below the conduction-band bottom. No positive state was found to be stable in the gap (but no starting structure put a second hole into the first one's distortion).", "Counting from the valence-band top, the study from r²SCAN's energies, in the same gap, has (0/−1) at 3.62 eV. That study's energy at a charge of 0 isn't plain r²SCAN's, whose self-interaction tends to spread a carrier. The trapped hole's energy is taken from its orbital, as calculated in the same structure without that carrier.", "At a charge of −1, it has 6 F at 1.97 to 2.07 Å, where Ga had 6 F at 1.85 to 1.95 Å. At a charge of 0, with one unpaired electron and 89% of the atoms' spin on one Zn and three F, it has 6 F at 1.82 to 2.04 Å, where Ga had 6 F at 1.85 to 1.95 Å.", "With self-interaction taken out, the study in r²SCAN traps a hole 3.62 eV from the valence-band top, at a charge of 0. Methods can differ by half an eV or more on such a carrier, even on one structure.", "HSE06 often makes so wide a gap too narrow, by a few tenths of an eV or, in the widest, by over 2 eV, so levels may lie further from one edge or both than is given, and one just inside the true gap may be missed.", "The remaining notes are on the crystal's structure and ground state.", "Learned potentials relaxed some other structures of this formula and put them higher, and DFT didn't calculate them, so one may still be lower."]}, "run_times": {"this_property": ["Our DFT code, r²SCAN single point (28 atoms, 24 k-points): 24 s on 4 vCPUs (AMD EPYC).", "Our DFT code, HSE06 single point with band energies (28 atoms, 18 k-points, bands at 1 k-point): 2.1 min on 16 vCPUs (AMD EPYC).", "Our DFT code, r²SCAN single point with band energies (28 atoms, 64 k-points, bands at 4 k-points): 36 s on 4 vCPUs (AMD EPYC).", "Our DFT code, r²SCAN DFPT Γ-point phonons, permittivity and Born charges with their ground state (28 atoms, 24 k-points, further k-points of its own for the field's response): 1.9 min on 16 vCPUs (AMD EPYC).", "pydefect, finite-size charge corrections, 17 runs: 2 to 4 s each on 4 vCPUs, summing to 44 s.", "Its runs, timed or not, include those on the perfect crystal, and the semilocal search for the defect's structures."]}}